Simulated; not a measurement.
{"formula": "CaMg2MnS4", "space_group": "I4/mmm", "property": "magnetic ordering temperature, exchange couplings and magnons", "method": {"name": "r²SCAN linear response, with a classical Monte Carlo", "program": "The DFT code and UppASD 6.0.2", "known_error": "On insulators it came within a fifth of the measured ordering temperature for 10 of 16 in our first test, but within a quarter for only 3 of 11 in a second, where it gave 0.5 to 5 times the measured one."}, "notes": ["The spins are turned slightly, with all the electrons free to relax, and the energy is mapped on E = −Σ J e·e over pairs of unit vectors, so a positive J favours parallel spins.", "The response is on a k-mesh of 64 points, with 172 empty bands and a smearing of 0.05 eV.", "The Curie–Weiss temperature is much rougher than an ordering temperature, and can have the wrong sign where couplings compete.", "A coupling's neighbours are the number of such pairs that an atom of its first site has, on average.", "With the same couplings, quantum spins S would have mean-field and Curie–Weiss temperatures (S + 1)/S times as large as these classical ones.", "For Cr, Mn, Fe and Ni, r²SCAN's couplings are about 1.1 to 1.7 times too strong (judging by Alaei et al., arXiv:2504.15764). Classical spins order too low, which partly hides that in the temperature.", "The remaining notes are on the crystal's structure and ground state.", "r²SCAN can choose the wrong magnetic order, or give one to a crystal that really has none."], "caution": "Some of these results are doubtful; see the notes after them.", "values": {"neel_temperature_K": 93, "mean_field_temperature_K": 207, "curie_weiss_temperature_K": -223, "model_keeps_the_order": true, "magnon_bandwidth_meV": null, "mean_spins_with_what_they_induce_μB": {"Mn": 4.91}, "chief_couplings": [{"pair": "Mn–Mn", "distance_Å": 5.37, "neighbours": 4, "spins": "opposed", "J_meV": -13.8}, {"pair": "Mn–Mn", "distance_Å": 6.5, "neighbours": 8, "spins": "half opposed", "J_meV": -0.03}, {"pair": "Mn–Mn", "distance_Å": 7.6, "neighbours": 4, "spins": "parallel", "J_meV": -0.6}]}, "structure": {"cell": {"a": 5.374, "c": 10.542}, "sites": [["Ca", "2a", 0, 0, 0], ["Mg", "4d", 0, 0.5, 0.25], ["Mn", "2b", 0, 0, 0.5], ["S", "4c", 0, 0.5, 0], ["S", "4e", 0, 0, 0.2623]], "relaxed_in": "r²SCAN", "starting_structure": "a calculated one from the Alexandria database"}, "ground_state": {"method": "r²SCAN", "program": "dft", "energy_above_hull_meV_per_atom": 61, "magnetic_order": "antiferromagnetic"}, "notes_on_the_results": {"notes": ["In this calculation it is an insulator.", "All of one atom's couplings add up to: Mn +53.5 meV. In such a sum each counts as positive where it favours this order. The model fades them out between 7 and 14 Å, and each sum is of the faded ones, though the chief couplings are given whole. In the model, parallel spins lie 56 meV per spin above this order, with the structure held.", "Cooled in UppASD, the model ends in a spiral or canted state, 0.08 meV per spin below this order. That gain is only 0.3% of the cooled state's energy. In that state the Mn–Mn pairs at 6.50 Å that are opposed in this order have a mean cosine of 0.00, and the Mn–Mn pairs at 10.54 Å that are parallel in this order have a mean cosine of −1.00. It differs only in how its layers are stacked, so it counts as the same.", "In one direction its order has next to no stiffness, since its layers or chains are hardly coupled or since couplings cancel, and a lone layer or chain of such spins never quite orders. So the Monte Carlo's figure is only an estimate: the temperature at which the order spreads across the finite sample that was simulated, or across one of its layers. Whether and where the real crystal orders would depend on its anisotropy and on quantum fluctuations, which are left out.", "Since this order isn't stable in the model, it has no magnons.", "The remaining notes are on the crystal's structure and ground state.", "Without a U, the gap in r²SCAN of a compound with moments on an open d shell can be several times too narrow."]}, "run_times": {"this_property": ["r²SCAN single point (16 atoms, 60 k-points, spin-polarised, light settings): 16 s on 4 vCPUs (AMD EPYC).", "r²SCAN single point with exchange couplings (16 atoms, 64 k-points, spin-polarised): 66 s on 16 vCPUs (AMD EPYC).", "UppASD, classical Heisenberg Monte Carlo temperature scan with the model's ground state (2 spins and 70 couplings per cell, supercells of some thousands of spins): 35 s on 16 vCPUs (AMD EPYC).", "Together these used 28 vCPU-minutes."]}}